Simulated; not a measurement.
{"property": "hyperfine couplings of a paramagnetic defect, as ESR and ENDOR would see them", "host": "θ-Al₂O₃", "formula": "Al2O3", "defect": "Si on a site of Al next to a vacancy of O", "symbol": "Si_Al–v_O", "charge": 0, "spin_S": "1/2", "lies_on": "site 1 of Al's 2 kinds (4 O at a mean 1.77 Å in the crystal) and site 3 of O's 3 kinds (3 Al at a mean 1.79 Å in the crystal)", "method": "Every coupling is calculated by DFT, and not measured, in the plane-wave PAW program VASP 6.6.1 (a patched build), with the tensors as in Szász, Hornos, Marsman and Gali (Phys. Rev. B 88, 075202). Each is under its method's name: the screened hybrid HSE06; DD-PBE0, an unscreened hybrid with a share of 1/ε∞ = 0.332 of exact exchange (with ε∞ from r²SCAN in our DFT code); the meta-GGA r²SCAN; or the GGA PBEsol. With less exact exchange a trapped carrier tends to spread further. The cell has 190 sites, on r²SCAN's lattice from our DFT code, with the Γ point alone, a cutoff of 400 eV and the PAW files Al_GW, O and Si_GW. The starting structure and the spin came from an earlier search over sites, shapes and spins, in r²SCAN and HSE06 in our DFT code. HSE06 relaxed it at that spin, aiming at forces under 0.05 eV/Å. Each method was then made self-consistent at that one structure and spin, from HSE06's orbitals. The contact term includes VASP's perturbative term for the core's polarisation at O, which VASP finds with a GGA's potential in every method. It leaves out the frozen core's polarisation at Al and Si. The calculation is scalar-relativistic, with no spin–orbit coupling, and so has no g shift and no orbital term. It has no vibrations either. Nuclear spins, moments and abundances are from EasySpin's table, after Stone (IAEA INDC(NDS)-0658 and 0650).", "lab_check": "For nuclei other than transition-metal guests' own, the method passed its check against 73 measured couplings of 45 centres: HSE06's median error in a coupling's size was 7%, with 65 within 30%. DD-PBE0's was 7%, r²SCAN's 10% and PBEsol's 19%. HSE06's median error in 16 measured quadrupole couplings' sizes was 8%, and 58 of 71 centres had the point group of their source's model. Signs weren't checked, and many of the measured values were read from abstracts or from others' tables. Another 8 measured centres have no finished calculation.", "known_error": "In tests in HSE06 on a few centres, the largest coupling of the atom with the most spin changed by up to 7% in a cell twice as large (5 centres, in SiC, AlN, Si₃N₄ and HfO₂), by up to 3% with a higher cutoff and finer grids (9 centres), and by under 1% when relaxed further (10). In the first two of those tests, weaker couplings changed by up to 11% and 6%. All of those were at the Γ point. For five more centres in smaller cells of InGaZnO₄, In₂O₃ and ZnO, three of them at a mean-value point, the higher cutoff and finer grids changed none by over 4%. In narrower gaps the spin reaches further, and the errors are larger: for Se⁺ in Si, in PBEsol, 512 sites on a mesh changed the nearest Si's coupling by about 20%, and a weaker one by over a factor of two. Each PAW file was tested on a few small radicals or free ions, against all-electron X2C in PySCF in the same functional, with the coupling's operator by our own code. Each isotope below has VASP's error in a for the worst test with s-like spin, and for the worst with pure p or d spin, whose a comes from polarisation alone, where there was such a test. Those errors are percentages of the all-electron HSE06 value, and a positive one lies on the side away from zero. With p or d spin, much of r²SCAN's and PBEsol's difference from HSE06 in a is this error in the core's treatment, so b and the atoms' spins compare the functionals more fairly. The field gradients weren't tested in that way. Quadrupole couplings of B, Zn, Ga, Ge and In may be somewhat off. Searching 61 defects again, with three times the random moves, found a lower state at 7 of their 183 stable charges (4%).", "definitions": "Couplings are for H = S·A·I, with the state's whole spin S, and include the sign of the isotope's magnetic moment. The isotropic part a is the contact term. The axial part b is half of the dipolar principal value of largest size, so an axial tensor has a + 2b along its axis and a − b across it. At g = 2, 28.0 MHz splits a line by 1 mT. Vzz is the electric field gradient's principal value of largest size, and η is |Vxx − Vyy|/|Vzz|. In the methods other than HSE06, b and Vzz are from the principal values whose axes lie nearest to HSE06's. An atom's spin is the net spin, in electrons, of all the space that is nearer to it than to any other atom, so a vacancy's is shared among its neighbours. The parts by angular momentum are those within its PAW sphere, which misses much of a diffuse orbital and can take in some of a neighbour's. Places are in Å from the defect's middle. They and the axes are in the Cartesian frame of the primitive cell below. A small v is a vacancy.", "notes": ["The quadrupole coupling of Al may be somewhat too small, through its PAW file."], "structure_in_HSE06": {"in_words": "One Si lies on a 4-fold site of Al, with 3 O at 1.70 to 1.75 Å and 1 Al at 2.45 Å. A 3-fold site of O is empty, 1.66 Å from the Si.", "atoms_as_element_x_y_z_spin": ["Si -0.52 0.63 -0.16 0.15", "Al -0.30 -1.81 -0.09 0.23", "O -0.85 0.88 -1.81 0.03", "O 0.40 2.07 0.13 -0.01", "O -1.72 0.90 1.08 0.04", "Al 2.41 -0.67 0.49 0.29"]}, "spin_on_all_atoms_by_element": {"HSE06": {"Al": 0.54, "O": 0.31, "Si": 0.15}, "DD-PBE0": {"Al": 0.54, "O": 0.3, "Si": 0.15}, "r²SCAN": {"Al": 0.54, "O": 0.31, "Si": 0.15}, "PBEsol": {"Al": 0.51, "O": 0.33, "Si": 0.16}}, "isotopes": {"²⁹Si": {"I": "1/2", "γ/2π_MHz/T": -8.465, "natural_abundance_percent": 4.6832, "tests_on_radicals": {"with s-like spin": {"all_electron_a_in_HSE06_MHz": -416, "VASP's_error_percent": {"HSE06": 1, "r²SCAN": -5, "PBEsol": 2}}, "with pure p spin": {"all_electron_a_in_HSE06_MHz": -145, "VASP's_error_percent": {"HSE06": 3, "r²SCAN": -15, "PBEsol": 8}}, "VASP's_error_in_b_in_HSE06_percent": -1}}, "²⁷Al": {"I": "5/2", "γ/2π_MHz/T": 11.103, "Q_barn": 0.1466, "natural_abundance_percent": 100.0, "tests_on_radicals": {"with s-like spin": {"all_electron_a_in_HSE06_MHz": 640, "VASP's_error_percent": {"HSE06": -1, "r²SCAN": -5, "PBEsol": 0}}, "with pure p spin": {"all_electron_a_in_HSE06_MHz": -118, "VASP's_error_percent": {"HSE06": 4, "r²SCAN": 11, "PBEsol": -4}}, "VASP's_error_in_b_in_HSE06_percent": 0}}, "¹⁷O": {"I": "5/2", "γ/2π_MHz/T": -5.774, "Q_barn": -0.0256, "natural_abundance_percent": 0.038, "tests_on_radicals": {"with s-like spin": {"all_electron_a_in_HSE06_MHz": -275, "VASP's_error_percent": {"HSE06": 3, "r²SCAN": 15, "PBEsol": 6}}, "with pure p spin": {"all_electron_a_in_HSE06_MHz": -58.8, "VASP's_error_percent": {"HSE06": 5, "r²SCAN": 69, "PBEsol": 19}}, "VASP's_error_in_b_in_HSE06_percent": 2}}}, "about_the_shells": "No symmetry was imposed on the runs. The approximate point group has those of the crystal's operations that keep the nearby atoms within 0.07 Å (0.2 Å in a flexible network, if its bonds match), and the main spins and their couplings within 15%, in HSE06 or on a mesh if one was run. Spins and tensors are averaged over it, since the supercell and its k-point often have less symmetry than the defect. Where they split like nuclei by more than that, the group found is too low. A shell is the nuclei of one element that lie about as far from the defect's middle and whose principal values match within about 5% of the largest, by symmetry or by chance. Its values are their mean, and its place, neighbours and axis are those of one of them. Only the defect's own atoms, those with the most spin and the most strongly coupled are given, and none that lies nearly as close to the defect's image in the next cell. The values are for one frozen structure, whose spin can be gathered on fewer atoms than ESR finds. A real centre that hops or tunnels between like distortions shows their average, and one on another of the host's sites may differ.", "approximate_point_group": "C1", "shells": [{"nucleus": "²⁹Si", "count": 1, "role": "the defect's own", "place_Å": "-0.52 0.63 -0.16", "from_the_nearest_atom_with_the_most_spin_Å": 3.27, "neighbours": "3 O at 1.70 to 1.75 Å and 1 Al at 2.45 Å", "spin_on_each_atom": {"HSE06": 0.154, "DD-PBE0": 0.152, "r²SCAN": 0.153, "PBEsol": 0.164}, "spin_in_its_sphere_in_HSE06": {"s": 0.041, "p": 0.035, "d": 0.012}, "isotropic_a_MHz": {"HSE06": -396, "DD-PBE0": -397, "r²SCAN": -376, "PBEsol": -398}, "axial_b_MHz": {"HSE06": -22.5, "DD-PBE0": -23.2, "r²SCAN": -24.0, "PBEsol": -19.4}, "principal_values_in_HSE06_MHz": [-441, -381, -366], "axis_of_b_in_HSE06": "0.40 0.91 0.05"}, {"nucleus": "²⁷Al", "count": 1, "role": "the one with the most spin in HSE06", "place_Å": "2.41 -0.67 0.49", "neighbours": "5 O at 1.87 to 2.04 Å", "spin_on_each_atom": {"HSE06": 0.289, "DD-PBE0": 0.293, "r²SCAN": 0.292, "PBEsol": 0.261}, "spin_in_its_sphere_in_HSE06": {"s": 0.057, "p": 0.053, "d": 0.012}, "isotropic_a_MHz": {"HSE06": 540, "DD-PBE0": 540, "r²SCAN": 543, "PBEsol": 533}, "axial_b_MHz": {"HSE06": 22.9, "DD-PBE0": 23.4, "r²SCAN": 23.2, "PBEsol": 20.1}, "principal_values_in_HSE06_MHz": [585, 517, 517], "axis_of_b_in_HSE06": "0.99 0.09 0.07", "quadrupole_coupling_eQVzz/h_MHz": {"HSE06": 3.48, "DD-PBE0": 3.59, "r²SCAN": 3.52, "PBEsol": 3.0}, "η_in_HSE06": 0.67}, {"nucleus": "²⁷Al", "count": 1, "place_Å": "-0.30 -1.81 -0.09", "from_the_nearest_atom_with_the_most_spin_Å": 2.99, "neighbours": "3 O at 1.81 to 1.87 Å and 1 Si at 2.45 Å", "spin_on_each_atom": {"HSE06": 0.228, "DD-PBE0": 0.231, "r²SCAN": 0.226, "PBEsol": 0.21}, "spin_in_its_sphere_in_HSE06": {"s": 0.006, "p": 0.045, "d": 0.023}, "isotropic_a_MHz": {"HSE06": 46.5, "DD-PBE0": 47.9, "r²SCAN": 53.6, "PBEsol": 46.7}, "axial_b_MHz": {"HSE06": 17.8, "DD-PBE0": 17.8, "r²SCAN": 17.5, "PBEsol": 17.1}, "principal_values_in_HSE06_MHz": [82.1, 30.6, 26.8], "axis_of_b_in_HSE06": "0.94 -0.22 0.26", "quadrupole_coupling_eQVzz/h_MHz": {"HSE06": -7.34, "DD-PBE0": -7.41, "r²SCAN": -7.23, "PBEsol": -7.16}, "η_in_HSE06": 0.55}, {"nucleus": "¹⁷O", "count": 1, "place_Å": "2.25 -2.11 1.88", "from_the_nearest_atom_with_the_most_spin_Å": 2.01, "neighbours": "4 Al at 1.79 to 2.01 Å", "spin_on_each_atom": {"HSE06": 0.048, "DD-PBE0": 0.049, "r²SCAN": 0.048, "PBEsol": 0.047}, "spin_in_its_sphere_in_HSE06": {"s": 0.006, "p": 0.023}, "isotropic_a_MHz": {"HSE06": -51.6, "DD-PBE0": -51.5, "r²SCAN": -53.4, "PBEsol": -54.4}, "core's_part_of_a_in_HSE06_MHz": 3.37, "axial_b_MHz": {"HSE06": -5.3, "DD-PBE0": -5.4, "r²SCAN": -5.47, "PBEsol": -4.86}, "principal_values_in_HSE06_MHz": [-62.2, -46.4, -46.2], "axis_of_b_in_HSE06": "0.55 -0.58 0.60", "quadrupole_coupling_eQVzz/h_MHz": {"HSE06": -1.21, "DD-PBE0": -1.22, "r²SCAN": -1.14, "PBEsol": -1.1}, "η_in_HSE06": 0.14}, {"nucleus": "¹⁷O", "count": 1, "place_Å": "-1.72 0.90 1.08", "from_the_nearest_atom_with_the_most_spin_Å": 4.46, "neighbours": "1 Si at 1.75 Å and 3 Al at 1.94 to 2.10 Å", "spin_on_each_atom": {"HSE06": 0.036, "DD-PBE0": 0.036, "r²SCAN": 0.036, "PBEsol": 0.036}, "spin_in_its_sphere_in_HSE06": {"s": 0.005, "p": 0.021}, "isotropic_a_MHz": {"HSE06": -49.1, "DD-PBE0": -49.4, "r²SCAN": -50.7, "PBEsol": -45.9}, "core's_part_of_a_in_HSE06_MHz": 3.12, "axial_b_MHz": {"HSE06": -5.21, "DD-PBE0": -5.25, "r²SCAN": -5.4, "PBEsol": -5.09}, "principal_values_in_HSE06_MHz": [-59.5, -44.2, -43.5], "axis_of_b_in_HSE06": "-0.45 0.60 0.66", "quadrupole_coupling_eQVzz/h_MHz": {"HSE06": -2.8, "DD-PBE0": -2.82, "r²SCAN": -2.73, "PBEsol": -2.62}, "η_in_HSE06": 0.3}, {"nucleus": "¹⁷O", "count": 1, "place_Å": "2.76 -2.11 -0.67", "from_the_nearest_atom_with_the_most_spin_Å": 1.87, "neighbours": "3 Al at 1.75 to 1.88 Å", "spin_on_each_atom": {"HSE06": 0.054, "DD-PBE0": 0.054, "r²SCAN": 0.053, "PBEsol": 0.052}, "spin_in_its_sphere_in_HSE06": {"s": 0.005, "p": 0.03}, "isotropic_a_MHz": {"HSE06": -45.8, "DD-PBE0": -46.1, "r²SCAN": -47.7, "PBEsol": -48.3}, "core's_part_of_a_in_HSE06_MHz": 4.78, "axial_b_MHz": {"HSE06": -6.8, "DD-PBE0": -6.94, "r²SCAN": -6.93, "PBEsol": -6.08}, "principal_values_in_HSE06_MHz": [-59.4, -39.0, -39.0], "axis_of_b_in_HSE06": "0.81 -0.51 -0.27", "quadrupole_coupling_eQVzz/h_MHz": {"HSE06": 2.71, "DD-PBE0": 2.73, "r²SCAN": 2.54, "PBEsol": 2.44}, "η_in_HSE06": 0.3}, {"nucleus": "¹⁷O", "count": 1, "place_Å": "-0.85 0.88 -1.81", "from_the_nearest_atom_with_the_most_spin_Å": 4.27, "neighbours": "1 Si at 1.70 Å and 2 Al at 1.88 to 1.94 Å", "spin_on_each_atom": {"HSE06": 0.031, "DD-PBE0": 0.03, "r²SCAN": 0.031, "PBEsol": 0.032}, "spin_in_its_sphere_in_HSE06": {"s": 0.005, "p": 0.018}, "isotropic_a_MHz": {"HSE06": -45.6, "DD-PBE0": -45.7, "r²SCAN": -47.5, "PBEsol": -42.8}, "core's_part_of_a_in_HSE06_MHz": 2.48, "axial_b_MHz": {"HSE06": -4.8, "DD-PBE0": -4.83, "r²SCAN": -5.05, "PBEsol": -4.7}, "principal_values_in_HSE06_MHz": [-55.2, -41.5, -40.1], "axis_of_b_in_HSE06": "-0.12 -0.59 0.80", "quadrupole_coupling_eQVzz/h_MHz": {"HSE06": -3.3, "DD-PBE0": -3.33, "r²SCAN": -3.19, "PBEsol": -3.08}, "η_in_HSE06": 0.96}, {"nucleus": "¹⁷O", "count": 1, "place_Å": "0.53 -3.44 0.16", "from_the_nearest_atom_with_the_most_spin_Å": 3.36, "neighbours": "3 Al at 1.76 to 1.86 Å", "spin_on_each_atom": {"HSE06": 0.023, "DD-PBE0": 0.023, "r²SCAN": 0.022, "PBEsol": 0.022}, "spin_in_its_sphere_in_HSE06": {"s": 0.004, "p": 0.01}, "isotropic_a_MHz": {"HSE06": -33.6, "DD-PBE0": -33.5, "r²SCAN": -34.1, "PBEsol": -35.6}, "core's_part_of_a_in_HSE06_MHz": 1.26, "axial_b_MHz": {"HSE06": -2.63, "DD-PBE0": -2.7, "r²SCAN": -2.7, "PBEsol": -2.29}, "principal_values_in_HSE06_MHz": [-38.9, -31.2, -30.7], "axis_of_b_in_HSE06": "0.13 0.99 0.09", "quadrupole_coupling_eQVzz/h_MHz": {"HSE06": 4.22, "DD-PBE0": 4.22, "r²SCAN": 4.09, "PBEsol": 4.0}, "η_in_HSE06": 0.08}], "agreement_between_methods": {"about": "Each is against HSE06. The overlap is 1 − Σ|s − s′|/Σ(|s| + |s′|) over all atoms, and is 1 where their spins are the same. The counts and the mean are over the shells above that have a principal value of 5 MHz or more in HSE06, and the mean is of the changes' sizes, in the principal value whose axis lies nearest to that of HSE06's largest.", "DD-PBE0": {"overlap_of_the_atoms'_spins": 0.99, "shells_with_the_same_sign_of_a": "8 of 8", "same_strongest_shell": true, "mean_change_in_the_largest_principal_value_percent": 1}, "r²SCAN": {"overlap_of_the_atoms'_spins": 0.99, "shells_with_the_same_sign_of_a": "8 of 8", "same_strongest_shell": true, "mean_change_in_the_largest_principal_value_percent": 4}, "PBEsol": {"overlap_of_the_atoms'_spins": 0.95, "shells_with_the_same_sign_of_a": "8 of 8", "same_strongest_shell": true, "mean_change_in_the_largest_principal_value_percent": 3}}, "host_crystal": {"space_group": "C2/m", "primitive_cell_Å": ["0.0000 2.9100 0.0000", "-1.3533 0.0000 5.4554", "5.9045 -1.4550 -0.0128"], "supercell_matrix": [[4, -1, 0], [1, -1, -2], [3, 2, 1]], "nearest_image_Å": 12.9}, "run_times": ["a rough start in PBEsol or PBEsol+U, an HSE06 relaxation, and the couplings in HSE06 and then in the three other methods, in VASP (189 atoms): 4,912 s on 16 vCPUs (AMD EPYC)."]}